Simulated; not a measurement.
{"formula": "VWMo2", "space_group": "Fm-3m", "property": "phonon-limited electrical resistivity", "method": {"name": "Harmonic phonons and their coupling to the electrons by linear response in PBEsol, with spin–orbit coupling, and then the Boltzmann equation, whose result our own script scales to the converged plasma energy", "program": "dft", "known_error": "In our tests on 16 heavy metals it gave 0.6 to 1.3 times the measured resistivities, and typically 0.85 times."}, "notes": ["W and Mo are ordered here on sites with like surroundings, over which a real sample may mix them at random. The resistivity is the ordered model's. Scattering by disorder is left out, and can far outweigh the phonons', so the disordered alloy's may be many times higher.", "The mesh of phonons stands for a supercell 13 Å wide. The electrons' smearing of 0.4 eV, with which the phonons were calculated, can hide a weak charge-density wave. For the sums over the Fermi surface, the phonons and their coupling were interpolated onto a much denser mesh.", "The wire is a square one along an edge of the cubic cell, whose walls scatter every electron diffusely. Wires in other directions may differ: in our two tests on cubic metals, they gave up to 7% more in NiAl, and about twice as much in ReO₃.", "In our tests on 19 superconductors, which were without spin–orbit coupling, λ in PBEsol missed the value inferred from experiment by a factor of 1.4 on average.", "It's in PBEsol since we don't run r²SCAN's linear response with spin–orbit coupling."], "caution": "Some of these results are doubtful; see the notes after them.", "values": {"resistivity_300K_microohm_cm": 4.6, "resistivity_rise_300K_percent_per_K": 0.39, "resistivity_77K_microohm_cm": 0.44, "resistivity_of_8nm_wire_along_best_of_three_axes_300K_microohm_cm": 15, "current_weighted_mean_free_path_300K_nm": 18, "drude_lifetime_300K_fs": 20, "electronic_thermal_conductivity_by_wiedemann_franz_300K_W_per_m_K": 160, "plasma_energy_eV": 7.4, "root_mean_square_fermi_speed_1e6_m_per_s": 0.8, "states_of_both_spins_at_fermi_level_per_eV_per_atom": 0.49, "electron_phonon_coupling_lambda": 0.24, "transport_electron_phonon_coupling": 0.23, "phonon_energy_below_which_half_of_the_transport_coupling_lies_meV": 28, "phonon_energy_below_which_half_of_the_resistivity_at_77K_lies_meV": 23}, "structure": {"cell": {"a": 6.227}, "sites": [["V", "4a", 0, 0, 0], ["W", "4b", 0.5, 0.5, 0.5], ["Mo", "8c", 0.25, 0.25, 0.25]], "relaxed_in": "r²SCAN", "starting_structure": "a calculated one from the Open Quantum Materials Database"}, "ground_state": {"method": "r²SCAN", "program": "dft", "energy_above_hull_meV_per_atom": 0, "magnetic_order": "none"}, "notes_on_the_results": {"notes": ["The values aren't for the structure given, but for the one to which it relaxes again in PBEsol without spin–orbit coupling, where its volume is 1.9% smaller.", "In μΩ cm, the resistivity is 1207 times the transport coupling, λ_tr, over the square of the plasma energy in eV, times 0.91 for how fully 300 K excites the phonons, and times 0.97 for the rest: the current favours the states that scatter least, and the bands change within kT of the Fermi level. The rise with temperature and the value at 77 K are by Ziman's formula, which at 77 K lay 10 to 80% above the full Boltzmann equation in our tests.", "The mean free path isn't scaled to the converged plasma energy, and its convergence with the mesh for the Fermi surface wasn't checked. With an eighth of the points on the mesh for the Fermi surface, the resistivity comes out within 1%, and the wire's differs by under 1%. The full mesh's density of states is within 3% of the converged one. The phonons' own mesh wasn't refined. The phonons were calculated directly at none of the wavevectors that would double the primitive cell, so an instability there could be missed."]}, "run_times": {"this_property": ["PBEsol single point (4 atoms, 5×5×5 k-mesh): 3 s on 4 vCPUs (Intel Xeon).", "PBEsol relaxation, 2 runs (4 atoms, 4 steps): 6 s (9×9×9 k-mesh) and 10 s (15×15×15 k-mesh) on 4 vCPUs (Intel Xeon).", "PBEsol+SOC DFPT electron–phonon coupling with its ground state, Boltzmann resistivity and Eliashberg equations (4 atoms, 9×9×9 k-mesh, 3×3×3 q-mesh, 22×22×22 fine k- and q-mesh): 12 min on 60 vCPUs (AMD EPYC).", "Together these used 12 vCPU-hours."]}}